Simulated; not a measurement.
{"formula": "Cs4PbSn3Cl12", "space_group": "Im-3m", "property": "band gap", "method": {"name": "HSE06, without phonons or spin–orbit coupling, but for the values that name the coupling", "program": "dft", "known_error": "In our tests on 56 compounds of Tl, Pb or Bi, HSE06 without spin–orbit coupling missed the measured gap by 0.5 eV on average, and was usually too wide."}, "notes": ["Whether the gap is direct is left open, since the calculated cell is nearly 4 copies of a smaller one, whose bands it folds together.", "The change that spin–orbit coupling makes to the gap is from HSE06 made self-consistent with it.", "If this is a halide perovskite, its gap with the coupling is far too narrow: in our tests by 0.5 eV with germanium, and in static cubic cells by 1.1 to 2.1 with tin and 1.5 with lead."], "values": {"band_gap_eV": 1.48, "gap_type": null, "least_direct_gap_eV": null, "band_gap_with_spin_orbit_eV": 0.83}, "structure": {"cell": {"a": 11.097}, "sites": [["Cs", "8c", 0.25, 0.25, 0.25], ["Pb", "2a", 0, 0, 0], ["Sn", "6b", 0, 0.5, 0.5], ["Cl", "12d", 0.25, 0, 0.5], ["Cl", "12e", 0.2529, 0, 0]], "relaxed_in": "r²SCAN+rVV10", "starting_structure": "a calculated one from the Alexandria database"}, "ground_state": {"method": "r²SCAN+rVV10", "program": "dft", "energy_above_hull_meV_per_atom": 28, "band_gap_eV": 1.13, "band_gap_with_spin_orbit_eV": 0.49, "magnetic_order": "none"}, "run_times": {"this_property": ["HSE06 single point with band energies (20 atoms, 3×3×3 k-mesh, bands at 1 k-point): 64 s on 16 vCPUs (Intel Xeon).", "HSE06 single point (20 atoms, 2×2×2 k-mesh): 7 s on 16 vCPUs (AMD EPYC).", "HSE06+SOC single point (20 atoms, 2×2×2 k-mesh): 44 s on 16 vCPUs (AMD EPYC).", "Together these used 31 vCPU-minutes."]}}